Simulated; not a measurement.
{"property": "adsorption energy", "adsorbate": "SiH(NMe2)3", "adsorbate_name": "tris(dimethylamino)silane", "adsorbate_formula": "C6H19N3Si", "surface": "α-quartz SiO₂(0001) with 9.7 geminal silanols per nm²", "series": ["Adsorption of the dimethylaminosilanes on α-quartz SiO₂(0001) with 9.7 geminal silanols per nm², changing the number of amino groups", "Adsorption of SiH(NMe2)3 on hydroxylated SiO₂, changing its form and face"], "definition": "The energy of the slab with one adsorbate, less those of the relaxed clean slab and the free adsorbate, so that a negative one means binding. It has no zero-point, thermal or spin–orbit term.", "method": "Plane-wave PAW DFT, with a dipole correction and Gaussian smearing of 0.01 eV, extrapolated to none. r²SCAN+rVV10 relaxed the slabs at a cutoff of 570 eV with the Γ point. rev-vdW-DF2, RPBE-D3, HSE06-D3 and ωB97M-V are self-consistent single points on those structures, at 510 eV (570 for ωB97M-V). D3 is the dftd3 library's, with zero damping for RPBE and Becke–Johnson damping for HSE06. The free adsorbate is in a box, at Γ, relaxed from a conformer that the learned potential OrbMol chose. The DFT code's cutoffs are the middle of a smooth edge, and its single points have its search for lower electronic states. The slab's runs have no spin, and that with the adsorbate was tested for a magnetic state.", "slab": "The slab was cut from the bulk crystal, with five planes of Si. Its lowest layers are held at the bulk's places, and their cut bonds are capped with OH. Its top was annealed with the learned potential PET-MAD-S 1.6, and r²SCAN+rVV10 then chose among several forms. Its cell has 35 Si, 84 O and 28 H, and one adsorbate on one side, which is 0.70 per nm².", "search": "The learned potential PET-MAD with D3 and another learned potential proposed poses from 240 starts and 48 further moves. DFT took a few steps in 10 trials, and went on to relax 4. The search was for the whole molecule, and didn't look for its reactions, whose products may lie much lower. Starts were put in contact, so a barrier may lie between the gas and a structure here.", "known_errors": "Against 14 measured energies of small molecules on hydroxylated silica, r²SCAN+rVV10 failed our check. It missed them by 0.51 eV on average (95% of their mean), mostly binding too strongly, and changes between like cases by 0.30 eV (326%). The other methods' errors in the energies were 83% in rev-vdW-DF2, 78% in RPBE-D3, 101% in HSE06-D3 and 93% in ωB97M-V. All but one of those cases set a powder against the best site of a small patch of glass, which has deep hollows and strained Si. They leave out additions across a Si–O bond, by a rule made after the first results. On quartz, the one crystal, r²SCAN+rVV10's error was 5%. None of those adsorbates had Si. In 76 adsorptions of molecules on silicon and, less often, its oxide and nitride, mostly weak ones, the mean differences from our values corrected to CCSD(T) were 8% (0.05 eV) for r²SCAN+rVV10, 10% for rev-vdW-DF2, 12% for ωB97M-V, 15% for RPBE-D3 and 17% for HSE06-D3. In 70 random cases, two searches that were at least as thorough as this one differed by over 0.05 eV in five (by up to 1.2 eV, or about 50%), and in a sixth only one of them found a minimum with the molecule whole. So a lower structure is missed in a few per cent or more. In 25 cases, 1.3 to 2 times the area moved the energy by 0.02 eV on average (1%), and 0.19 at most. In 27 cases on nine crystalline faces, a slab half as thick again moved it by 0.01 eV on average (1%) and 0.08 at most, but on rutile TiO₂(110) the thickness moved it by up to 0.3 eV (12%).", "adsorption_energy_eV": {"r²SCAN+rVV10": -0.8, "rev-vdW-DF2": -0.68, "RPBE-D3": -0.69, "HSE06-D3": -0.74, "ωB97M-V": -0.78}, "agreement": "The 5 functionals agree on the sign. They span 0.12 eV, or 15% of r²SCAN+rVV10's value.", "log10_of_the_desorption_rate_per_s": {"about": "Only an estimate, which takes the binding energy for the barrier. Its prefactor of 1e16 per second is assumed, and could be off by two or three powers of ten. Each 0.1 eV of error in the energy is about another, and r²SCAN+rVV10 mostly binds too strongly, so the true rate is probably higher, and may lie outside the range. A reaction may come first.", "150 °C": {"r²SCAN+rVV10": 6, "range_over_the_functionals": [6, 8]}, "300 °C": {"r²SCAN+rVV10": 9, "range_over_the_functionals": [9, 10]}}, "in_r²SCAN+rVV10": {"geometry": {"about": "A bond here is a distance within 0.4 Å of the sum of two covalent radii, or 0.3 Å with H.", "binding": "No atom of it is within bonding distance of the surface. It accepts 1 hydrogen bond.", "hydrogen_bonds_ang": [{"surface O–H···N": 1.67}], "height_of_its_lowest_C_over_the_outermost_O_ang": 2.37, "its_most_changed_bonds_free_and_adsorbed_ang": {"Si–N": [[1.718, 1.768], [1.713, 1.701], [1.716, 1.706]], "C–N": [[1.449, 1.472], [1.447, 1.469], [1.445, 1.449], [1.448, 1.451]]}, "largest_move_in_the_slab_but_for_H_ang": {"O": 0.2}, "shortest_distance_to_its_periodic_images_ang": 6.87}, "parts_of_the_energy_eV": {"straining_the_slab": 0.32, "straining_the_adsorbate": 0.17, "joining_the_two_in_those_shapes": -1.29}, "rVV10's_term_within_the_whole_eV": -0.49, "bader_charges_e": {"net_on_the_adsorbate's_atoms": 0.1, "at_its_closest_bonds_before_and_after": {"surface H (which had bonds to 1 O)": [0.64, 0.63], "adsorbate N (which had bonds to 2 C and 1 Si)": [-1.53, -1.47]}}, "dipole_of_the_free_adsorbate_debye": 0.69, "shift_of_the_vacuum_level_on_adsorption_eV": -0.51, "other_relaxed_structures": [{"binding": "No atom of it is within bonding distance of the surface. It accepts 1 hydrogen bond.", "energy_from_the_same_zero_eV": -0.72}, {"binding": "No atom of it is within bonding distance of the surface, and it has no ordinary hydrogen bond.", "energy_from_the_same_zero_eV": -0.64}], "structure": {"about": "In Å, from the slab's nearest atom, with z along the outward normal.", "cell_ang": [[12.878, 0.0, 0.0], [-6.439, 11.153, 0.0], [0.0, 0.0, 30.0]], "adsorbate": ["Si 0.42 0.46 2.55", "H 0.23 -0.05 3.94", "C 0.18 3.08 3.19", "N -0.23 2.01 2.30", "C -1.21 2.44 1.33", "H 0.64 3.91 2.64", "H 0.91 2.72 3.92", "H -0.68 3.49 3.75", "H -1.38 1.67 0.57", "H -0.87 3.35 0.82", "H -2.18 2.67 1.80", "C -1.89 -0.78 1.81", "N -0.47 -0.63 1.48", "C 0.14 -1.97 1.40", "H -2.40 0.19 1.80", "H -2.02 -1.23 2.81", "H -2.38 -1.43 1.08", "H 0.02 -2.53 2.33", "H 1.20 -1.89 1.17", "H -0.35 -2.54 0.60", "C 2.79 1.29 1.35", "N 2.11 0.44 2.30", "C 2.97 -0.55 2.91", "H 2.12 2.07 0.99", "H 3.15 0.72 0.48", "H 3.66 1.76 1.81", "H 3.82 -0.07 3.42", "H 2.41 -1.13 3.66", "H 3.38 -1.25 2.17"], "nearest_atoms_of_the_slab": ["H 0.00 0.00 0.00", "H -3.24 -1.07 -1.10", "H 1.62 -2.65 -1.09", "H 0.68 2.14 -1.01", "H 3.01 3.39 -0.96", "H -1.56 5.00 -0.96", "O -0.61 5.19 -0.93", "O 2.04 -1.78 -1.26", "H 5.22 0.57 -1.04", "O 1.05 3.03 -1.20", "H 0.28 -4.58 -0.95", "O 0.48 0.41 -0.81", "O -2.81 -0.20 -1.23", "O -3.42 -2.86 -0.90", "H 3.96 -1.41 -0.96", "O 1.24 -4.39 -0.92", "O 4.91 -1.21 -0.91", "O 2.52 0.40 -2.45", "O 3.97 3.58 -0.93", "O -2.13 1.96 -2.41", "O 5.63 1.44 -1.22", "O -1.22 -2.77 -2.39", "Si 0.31 4.27 -1.93", "Si 1.28 -0.49 -1.89", "Si -3.42 1.10 -1.94", "H -4.37 -3.07 -0.95", "O -1.69 -4.94 -1.22", "O -4.30 2.05 -0.93"]}}, "orbital_levels_from_the_vacuum_eV": {"about": "A thin slab's edges differ from a thick crystal's, and may be those of either face. An empty level within 1.2 eV of the vacuum is left out.", "r²SCAN+rVV10": {"clean_slab_over_the_whole_zone": {"highest_filled": -8.37, "lowest_empty": -1.91}, "free_adsorbate": {"highest_filled": -4.91}, "with_the_adsorbate_on_the_mesh": {"highest_filled": -5.28, "lowest_empty": -1.41, "shares_of_those_on_the_adsorbate": [0.99, 0.04]}}, "HSE06": {"clean_slab_over_the_whole_zone": {"highest_filled": -9.29, "lowest_empty": -1.64}, "free_adsorbate": {"highest_filled": -5.6}, "with_the_adsorbate_on_the_mesh": {"highest_filled": -5.94, "shares_of_those_on_the_adsorbate": [0.99]}}}, "runs_below": "They are those on the slab with its adsorbate, and any that ran out of memory. The references' had like inputs, and are left out with their warnings. The first steps were stopped after six on purpose, which the DFT code can call a failure.", "run_times": ["relaxations with a learned potential, and not DFT (176 atoms): 67 s on one shared H100.", "search for poses with the learned potential PET-MAD-S 1.6.0 and D3 (176 atoms): 3,526 s on 16 vCPUs (AMD EPYC).", "r²SCAN+rVV10 first steps from several poses in the DFT code, 3 runs (176 atoms): 269 to 387 s each on 8 vCPUs (AMD EPYC).", "r²SCAN+rVV10 relaxation, 4 runs (176 atoms): 203 to 666 s each on 8 vCPUs (AMD EPYC).", "r²SCAN+rVV10 single point, 3 runs (176 atoms): 159 to 317 s each on 8 vCPUs (AMD EPYC).", "rev-vdW-DF2 and RPBE single points (176 atoms): 54 s on 8 vCPUs (AMD EPYC).", "HSE06 single point (176 atoms): 19 s on one H200.", "ωB97M-V single point (176 atoms): 19 s on one H200."]}